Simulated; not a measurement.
{"formula": "LiH", "space_group": "Fm-3m", "property": "point defect", "of": {"defect": "Na on Li's site"}, "method": {"name": "HSE06 supercell at one k-point, with the atoms held where r²SCAN left them after a search in PBEsol, and corrected for its size", "program": "VASP 6.6.1, with our DFT code for the band gap and the permittivities, and pydefect 0.10.1 for the correction"}, "notes": ["An electron that might trap itself beside it wasn't sought. This Na has no valence electron left to give once the defect's charge is 0, so at +2 the further holes are on the host's atoms. Only the nearest neighbours are listed, so longer bonds may be left out.", "The remaining notes are on the crystal's structure and ground state.", "The gap in r²SCAN is typically 20 to 30% too narrow, by our tests."], "caution": "Some of these results are doubtful; see the notes after them.", "values": {"host_band_gap_eV": 3.97, "stable_charges": [2, 0], "transition_levels": [{"charges": "+2/0", "above_valence_band_eV": 1.0, "below_conduction_band_eV": 2.97}]}, "structure": {"cell": {"a": 4.005}, "sites": [["Li", "4a", 0, 0, 0], ["H", "4b", 0.5, 0.5, 0.5]], "relaxed_in": "r²SCAN", "starting_structure": "a measured one, of the deuterated compound, from the Crystallography Open Database"}, "ground_state": {"method": "r²SCAN", "program": "our DFT code", "energy_above_hull_meV_per_atom": 0, "magnetic_order": "none"}, "notes_on_the_results": {"notes": ["Charges from +2 to −2 were calculated, in a supercell of 96 atoms whose images lie 9.8 Å apart. There, at one mean-value k-point, away from Γ, VASP relaxed 16 defect structures with PBEsol, and then, with r²SCAN, the best at each charge that the defect held. A relaxation stops, often at its first step in the second functional, once it is predicted to gain under 4 meV more in the first or 8 meV in the second, and that gain is counted. One that runs out of steps may have up to 50 meV left. The size correction (after Kumagai and Oba) uses a static permittivity of 13.4.", "VASP then ran HSE06 on four of the defect's structures and on the perfect cell, with the atoms held. Those are the states that were stable in r²SCAN or might become so, and the hybrid hasn't tested any other charge. The valence-band top is the perfect cell's highest level, moved by r²SCAN's step from its k-point to the true top, and the gap of 4.0 eV is HSE06's by our DFT code.", "As the Fermi level rises through the gap, the defect's charge goes from +2 to 0. (+2/0) lies 1.00 eV above the valence-band top and 2.97 eV below the conduction-band bottom. It takes more than one electron at once (negative U), and there the charge +1 lies 1.20 eV higher. No negative state was found to be stable in the gap.", "Counting from the valence-band top, the study from r²SCAN's energies, in the same gap, has (+2/0) at 0.96 eV.", "At a charge of 0, it has 6 H at 2.13 Å, where Li had 6 H at 2.00 Å. At a charge of +2, it has 5 H at 2.09 to 2.18 Å, where Li had 6 H at 2.00 Å (of which 1 H is now 2.66 Å away), and one H atom has moved 2.8 Å off its site, and two H have formed a bond of 0.78 Å.", "HSE06 often makes so wide a gap too narrow, by a few tenths of an eV or, in the widest, by over 2 eV, so levels may lie further from one edge or both than is given, and one just inside the true gap may be missed.", "The remaining notes are on the crystal's structure and ground state.", "Its volume ends 5% smaller than in the measured structure from which it began, which is beyond the usual error."], "on_the_method": {"known_error": "This sort of defect wasn't checked systematically, but donors' levels deeper than 0.1 eV were 0.3 eV from measured ones on average, and anion vacancies' 0.5 eV."}}, "run_times": {"this_property": ["Our DFT code, r²SCAN single point (2 atoms, 8×8×8 k-mesh): 3 s on 4 vCPUs (Intel Xeon).", "Our DFT code, HSE06 single point with band energies (2 atoms, 7×7×7 k-mesh, bands at 1 k-point): 3 s on 16 vCPUs (Intel Xeon).", "Our DFT code, r²SCAN single point with band energies (2 atoms, 10×10×10 k-mesh, bands at 4 k-points): 3 s on 4 vCPUs (Intel Xeon).", "Our DFT code, r²SCAN DFPT Γ-point phonons, permittivity and Born charges with their ground state (2 atoms, 8×8×8 k-mesh, 12×12×12 k-mesh for the density and further k-points of its own for the field's response): 8 s on 4 vCPUs (Intel Xeon).", "pydefect, finite-size charge corrections, 23 runs: 2 to 3 s each on 4 vCPUs (Intel Xeon), summing to 49 s.", "Its runs, timed or not, include those on the perfect crystal, and the semilocal search for the defect's structures."]}}